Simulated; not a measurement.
{"formula": "Cd4TeSeS2", "space_group": "I-42m", "property": "point defect", "of": {"defect": "S vacancy"}, "method": {"name": "DD-RSH-CAM supercell at one k-point, with the atoms held where r²SCAN+rVV10 left them after a search in PBEsol, and corrected for its size", "program": "VASP 6.6.1, with our DFT code for the band gap and the permittivities, and pydefect 0.10.1 for the correction", "known_error": "Seven anion vacancies' levels were 0.2 eV from measured ones on average."}, "notes": ["Charges from +2 to 0 were calculated, in a supercell of 48 atoms whose images lie 11.4 Å apart. There, at one mean-value k-point, away from Γ, VASP relaxed seven defect structures with PBEsol, and then, with r²SCAN+rVV10, the best at each charge that the defect held. A relaxation stops, often at its first step in the second functional, once it is predicted to gain under 4 meV more in the first or 8 meV in the second, and that gain is counted. One that runs out of steps may have up to 50 meV left. The size correction (after Kumagai and Oba) uses a static permittivity of 9.8.", "The remaining notes are on the crystal's structure and ground state.", "Without spin–orbit coupling, a narrow gap in r²SCAN+rVV10 of a compound of Sb, Te, Hg or Tl can be too wide as well as too narrow.", "With spin–orbit coupling a gap in r²SCAN+rVV10 is usually too narrow, so it needn't be nearer the real one than the gap without."], "caution": "Some of these results are doubtful; see the notes after them.", "structure": {"cell": {"a": 6.09, "c": 12.104}, "sites": [["Cd", "8i", 0.2392, 0.2392, 0.3644], ["Te", "2a", 0, 0, 0], ["Se", "2b", 0, 0, 0.5], ["S", "4d", 0, 0.5, 0.25]], "relaxed_in": "r²SCAN+rVV10", "starting_structure": "a calculated one from the Alexandria database"}, "values": {"host_band_gap_eV": 2.03, "stable_charges": [2, 0], "further_charges_may_be_stable": true, "transition_levels": [{"charges": "+2/0", "above_valence_band_eV": 1.48, "below_conduction_band_eV": 0.55}]}, "ground_state": {"method": "r²SCAN+rVV10", "program": "our DFT code", "energy_above_hull_meV_per_atom": 24, "magnetic_order": "none"}, "notes_on_the_results": {"notes": ["VASP then ran DD-RSH-CAM on three of the defect's structures and on the perfect cell, with the atoms held. Those are the states that were stable in r²SCAN or might become so, and the hybrid hasn't tested any other charge. The valence-band top is the perfect cell's highest level, moved by r²SCAN's step from its k-point to the true top, and the gap of 2.0 eV is DD-RSH-CAM's by our DFT code. These values leave out spin–orbit coupling, which narrows the ground state's gap by 0.14 eV. DD-RSH-CAM's share of exact exchange falls from 100% at short range to 16% at long range, which is the inverse of the crystal's electronic permittivity, and is half way between at 0.4 Å.", "As the Fermi level rises through the gap, the defect's charge goes from +2 to 0. (+2/0) lies 1.48 eV above the valence-band top and 0.55 eV below the conduction-band bottom. It takes more than one electron at once (negative U), and there the charge +1 lies 0.42 eV higher. No negative state was found to be stable in the gap.", "Counting from the valence-band top, the study from r²SCAN+rVV10's energies, in HSE06's gap of 1.6 eV, has (+2/0) at 1.00 eV. That puts (+2/0) 0.59 eV below HSE06's conduction-band bottom.", "At a charge of +2, its 4 nearest Cd (at first 2.56 Å away) move about 0.8 Å outwards. At a charge of 0, its 4 nearest Cd (at first 2.56 Å away) move by up to 0.7 Å outwards and 0.7 Å inwards.", "No run was made at a negative charge, since the search stops where PBEsol shows no level of the defect's own for more electrons, so such a state isn't ruled out."]}, "run_times": {"this_property": ["Our DFT code, r²SCAN DFPT permittivity and Born charges with their ground state (8 atoms, 5×5×5 k-mesh, 8×8×8 k-mesh for the density and further k-points of its own for the field's response): 65 s on 16 vCPUs (AMD EPYC).", "Our DFT code, RPA@r²SCAN dielectric matrix at one q-point with its ground state (8 atoms, 4 k-points, 936 empty bands, 150 eV screening cutoff): 24 s on 16 vCPUs (AMD EPYC).", "Our DFT code, DD-RSH-CAM single point (8 atoms, 75 k-points): 53 s on 16 vCPUs (AMD EPYC).", "Our DFT code, r²SCAN single point, 2 runs (8 atoms): 6 s (75 k-points) and 24 s (200 k-points) on 4 vCPUs.", "Our DFT code, r²SCAN single point with band energies, 3 runs (8 atoms, 75 k-points): from 10 s (bands at 4 k-points) to 15 s (bands at 3 k-points) on 4 vCPUs (Intel Xeon), summing to 36 s.", "Our DFT code, HSE06 single point (8 atoms, 75 k-points): 44 s on 16 vCPUs (AMD EPYC).", "Our DFT code, r²SCAN DFPT Γ-point phonons, permittivity and Born charges with their ground state (8 atoms, 5×5×5 k-mesh, 8×8×8 k-mesh for the density and further k-points of its own for the field's response): 2.3 min on 16 vCPUs (AMD EPYC).", "pydefect, finite-size charge corrections, 8 runs: 2 to 4 s each on 4 vCPUs (AMD EPYC), summing to 20 s.", "Its runs, timed or not, include those on the perfect crystal, and the semilocal search for the defect's structures."]}}